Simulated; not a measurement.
{"formula": "LiOH·H2O", "space_group": "C2/m", "property": "band gap", "method": {"name": "HSE06, without phonons or spin–orbit coupling, but for the values that name the coupling", "program": "dft"}, "notes": ["Coordinates of k are in the reciprocal axes of the conventional cell."], "caution": "The crystal's structure or ground state is in some doubt; see the notes after the results.", "structure": {"cell": {"a": 7.25, "b": 8.207, "c": 3.127, "beta": 109.19}, "sites": [["Li", "4g", 0, 0.1524, 0], ["O", "4h", 0, 0.2935, 0.5], ["O", "4i", 0.2158, 0, 0.0976], ["H", "4i", 0.2395, 0, 0.8108], ["H", "8j", 0.1127, 0.3687, 0.6457]], "relaxed_in": "r²SCAN+rVV10", "starting_structure": "a calculated one from the Materials Project"}, "values": {"band_gap_eV": 6.8, "gap_type": "indirect", "valence_top_at": "zone-boundary point k = (1, 0, −0.5)", "conduction_bottom_at": "Γ", "least_direct_gap_eV": 6.97, "least_direct_gap_at": "Γ", "band_gap_with_spin_orbit_eV": 6.8}, "ground_state": {"method": "r²SCAN+rVV10", "program": "dft", "energy_above_hull_meV_per_atom": 0, "band_gap_eV": 5.47, "magnetic_order": "none"}, "notes_on_the_results": {"notes": ["Spin–orbit coupling doesn't change the gap in r²SCAN on this structure, and so is taken not to change HSE06's.", "The remaining notes are on the crystal's structure and ground state.", "Learned potentials relaxed some other structures of this formula and put them higher, and DFT didn't calculate them, so one may still be lower."], "on_the_method": {"known_error": "In our tests on 19 crystals other than halides to which it gave over 6 eV, HSE06 missed the measured gap, mostly an edge of absorption, by 0.65 eV on average, and was usually too narrow."}}, "run_times": {"this_property": ["HSE06 single point with band energies (12 atoms, 81 k-points, bands at 6 k-points): 11 s on 16 vCPUs (AMD EPYC).", "r²SCAN single point, 2 runs (12 atoms): 7 s (112 k-points) and 11 s (432 k-points) on 4 vCPUs (AMD EPYC).", "r²SCAN single point with band energies (12 atoms, 112 k-points, bands at 209 k-points): 6 s on 16 vCPUs (AMD EPYC).", "r²SCAN single point with band energies (12 atoms, 112 k-points, bands at 20 k-points): 7 s on 4 vCPUs (AMD EPYC).", "r²SCAN+SOC single point with band energies (12 atoms, 112 k-points, with a search for the band edges over many further k-points): 7 s on 16 vCPUs (AMD EPYC).", "Together these used 8.1 vCPU-minutes.", "Of these, the runs added for a study of the band edges with spin–orbit coupling (methods run: r²SCAN, r²SCAN+SOC) used 5.1 vCPU-minutes.", "A calculation may also rest on runs that weren't added for it."]}}